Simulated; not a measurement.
{"material": "AlN with B on 16.7% of the cation sites, stress-free", "series": ["AlN with 8 X on cation sites, in a cell of 48 formula units, stress-free: the element X changes", "AlN with n B on cation sites, in a cell of 48 formula units, stress-free: the number n changes", "Wurtzites with 8 B on cation sites, in a cell of 48 formula units, stress-free: the host changes", "AlN with 8 B on cation sites, in a cell of 48 formula units, stress-free: the dopants' arrangement changes"], "method": "Plane-wave PAW DFT in our DFT code, with static nuclei, in a neutral periodic cell of 48 formula units, Al40B8N48. Structures were searched with the learned potential PET-MAD, which also proposed the steps, and relaxed on r²SCAN+rVV10's forces at the k-point (¼, ¼, ¼). Values in r²SCAN, PBEsol and LDA are each relaxed again in that functional, on its own lattice, and HSE06's are single points on the r²SCAN+rVV10 structures. Energies, gaps and charges are taken on four k-points that include Γ, after a search for lower electronic states, which also tries spin in the main method, and in the others if the gap is narrow. A gap is between the last filled and the first empty level there, a defect's included. The smooth cutoff is centred at 570 eV, or 510 eV in HSE06. The cell's size and c/a are free, and it keeps its hexagonal shape. The cations are in one fixed quasi-random arrangement. Coordinations are Hoppe's effective ones, with their weighted bond lengths. The dopants' and vacancies' sites aren't searched again in the reversed state, so it can differ in energy. Uniform reversal is a climbing elastic band on which the columns of atoms along c are held in step. The atoms are otherwise free. A barrier is its top over the starting state. That top wasn't tested for a second unstable direction, so a lower way may lie beside it. The polarisation is half the charge that a reversal moves along c, by Berry phases. Those phases, and the images' and the reversed state's energies, are at (¼, ¼, ¼). The steepest slope is the field along c at which the band's own path would run downhill throughout. Nothing is relaxed in a field, so it only estimates the intrinsic coercive field. Real films switch by nuclei and moving walls, at lower fields. The free path holds no atoms, and its barrier depends on the cell's size. It was searched with PET-MAD, on which its way between the saddles rests. The other methods have only the saddle that is highest in the main one.", "known_errors": ["The checks against measurements give mean differences, for r²SCAN+rVV10 unless another method is named. Our marks were set beforehand. A value's is in brackets, and changes between compositions or stresses have to be within 50% of their size, with 80% going the right way.", "The polarisation, against the remanent one of AlScN, AlBN, AlYN, AlGdN, GaScN and ZnMgO films: 7% off on 15 values (mark 10%); the changes are 37% off; 6 of 6 go the right way. This met our marks.", "The steepest slope of a uniform reversal's energy against its polarisation, in stress-free cells, against alloy films' coercive fields: 4.0 times as large on 9 values (mark 50%). This missed our marks. In clamped AlScN it's 6 times. Films switch by nuclei and moving walls.", "That slope's relative changes, against those of coercive fields: the changes are 39% off; 12 of 14 go the right way. This met our marks.", "Barriers have no measured values. Other dopants weren't checked, nor the effects of vacancies.", "VASP's r²SCAN+rVV10 differs by 1% on 6 barriers (of 228 meV per formula unit on average).", "In undoped crystals, on 24 barriers (of 409 meV per formula unit on average), the differences from the RPA are 3% for r²SCAN+rVV10, 4% for r²SCAN, 8% for PBEsol, 4% for LDA and 2% for HSE06.", "The free path is searched twice, the second time harder, and the lower sound one is kept. ", "Our DFT code warns that the Berry phases' mesh is coarse, but 2×2×4 k-points changed 7 polarisations by 0.2% at most.", "Another quasi-random arrangement of the dopants changed 12 uniform barriers by 4% on average, and 19 meV per formula unit at most."], "starting_state": {"r²SCAN+rVV10": {"a_A": 3.018, "c_A": 4.843, "c_over_a": 1.604, "mean_u": 0.3812, "least_and_most_buckling_of_a_column_A": [0.5, 0.78], "volume_per_cation_site_A3": 19.1, "by_element": {"Al": {"coordination": 4.0, "bond_A": 1.877, "bader_charge_e": 2.5}, "B": {"coordination": 3.9, "bond_A": 1.649, "bader_charge_e": 2.19}, "N": {"coordination": 3.7, "bond_A": 1.814, "bader_charge_e": -2.45}}}, "gap_eV": {"r²SCAN+rVV10": 4.99, "HSE06": 5.76}}, "uniform_reversal": {"by the layered hexagonal structure": {"motion": "Each buckled layer flattens, and buckles the other way.", "barrier_meV_per_formula_unit": {"r²SCAN+rVV10": 299.6, "r²SCAN": 300.5, "PBEsol": 283.1, "LDA": 291.5, "HSE06": 301.6}, "polarisation_uC_per_cm2": {"r²SCAN+rVV10": 143.3, "r²SCAN": 143.0, "PBEsol": 142.2, "LDA": 144.5}, "steepest_slope_as_a_field_there_and_back_MV_per_cm": {"r²SCAN+rVV10": [33.4, 30.7], "r²SCAN": [33.4, 30.6], "PBEsol": [31.8, 29.7], "LDA": [33.2, 31.5]}, "reversed_state's_energy_meV_per_formula_unit": {"r²SCAN+rVV10": 1.4, "r²SCAN": 1.5, "PBEsol": 1.2, "LDA": 1.2}, "r²SCAN+rVV10": {"anions'_mean_travel_against_the_cations_A": 1.15, "effective_charge_of_an_anion_over_that_travel_e": -2.97, "images": {"charge_switched_uC_per_cm2": [0.0, 4.6, 14.5, 32.6, 60.0, 94.8, 132.6, 177.2, 217.6, 249.4, 270.6, 281.8, 286.6], "energy_meV_per_formula_unit": [0.0, 11.8, 49.4, 120.8, 212.0, 279.8, 300.1, 281.2, 222.2, 129.7, 53.2, 14.7, 1.4], "largest_force_left_eV_per_A": 0.05}}, "top": {"r²SCAN+rVV10": {"a_A": 3.123, "c_A": 4.494, "c_over_a": 1.439, "mean_u": 0.491, "least_and_most_buckling_of_a_column_A": [0.03, 0.05], "volume_per_cation_site_A3": 18.98, "by_element": {"Al": {"coordination": 3.9, "bond_A": 1.888, "bader_charge_e": 2.52}, "B": {"coordination": 2.8, "bond_A": 1.516, "bader_charge_e": 2.25}, "N": {"coordination": 3.0, "bond_A": 1.749, "bader_charge_e": -2.47}}}, "gap_eV": {"r²SCAN+rVV10": 3.62, "HSE06": 4.39}}}}, "lowest_free_path_found": {"search": "PET-MAD relaxed 10 paths, towards 1 reversed state. The one that was kept, by its r²SCAN+rVV10 top, began as the route by the layered hexagonal structure, taken by single columns. It has 25 high summits in PET-MAD, of which r²SCAN+rVV10 refined 1.", "barrier_meV_per_formula_unit": {"r²SCAN+rVV10": 81.3, "r²SCAN": 77.7, "PBEsol": 79.1, "LDA": 82.9, "HSE06": 77.7}, "r²SCAN+rVV10": {"barrier_eV_per_cell": 3.9, "barrier_over_the_lowest_uniform_one": 0.27, "columns_at_the_top": {"under a fifth of the way": 10, "on their way": 1, "over four fifths of the way": 13}}, "top": {"r²SCAN+rVV10": {"a_A": 3.025, "c_A": 4.915, "c_over_a": 1.625, "mean_u": 0.518, "least_and_most_buckling_of_a_column_A": [-0.86, 0.72], "volume_per_cation_site_A3": 19.47, "by_element": {"Al": {"coordination": 3.9, "bond_A": 1.873, "bader_charge_e": 2.5}, "B": {"coordination": 3.9, "bond_A": 1.643, "bader_charge_e": 2.21}, "N": {"coordination": 3.6, "bond_A": 1.808, "bader_charge_e": -2.45}}}, "gap_eV": {"r²SCAN+rVV10": 4.61, "HSE06": 5.36}}}, "changes": {"from": "AlN, stress-free", "the barrier to uniform reversal by the layered hexagonal structure, in meV per formula unit": {"r²SCAN+rVV10": 73.4, "r²SCAN": 65.7, "PBEsol": 88.6, "LDA": 97.4, "HSE06": 78.0, "methods_agree_on_the_sign": "yes"}, "the barrier on the lowest free path found, in meV per formula unit": {"r²SCAN+rVV10": -13.7, "r²SCAN": -13.7, "PBEsol": -13.4, "LDA": -13.1, "HSE06": -14.3, "methods_agree_on_the_sign": "yes"}, "the polarisation that reverses by the layered hexagonal structure, in μC/cm²": {"r²SCAN+rVV10": 8.3, "r²SCAN": 8.3, "PBEsol": 8.4, "LDA": 8.5, "methods_agree_on_the_sign": "yes"}}, "r²SCAN+rVV10_structure_at_the_top_by_the_layered_hexagonal_structure": {"cell_A": [[9.368, 0.0, 0.0], [0.0, 10.817, 0.0], [0.0, 0.0, 8.989]], "fractional_positions": {"Al": "0.9900 0.9996 0.9808; 0.1641 0.2521 0.9770; 0.9910 0.1757 0.2258; 0.1590 0.4197 0.2209; 0.0133 0.9976 0.4636; 0.1747 0.2464 0.4688; 0.0022 0.1644 0.7198; 0.1842 0.4226 0.7223; 0.9940 0.4974 0.9544; 0.1675 0.7468 0.9560; 0.9925 0.6593 0.2237; 0.1744 0.9082 0.2056; 0.0064 0.5006 0.4913; 0.1882 0.7411 0.4879; 0.0075 0.6683 0.7226; 0.1766 0.9151 0.7364; 0.3465 0.9981 0.9709; 0.5055 0.2479 0.9953; 0.3321 0.1567 0.2120; 0.4987 0.4334 0.2203; 0.4830 0.2568 0.4554; 0.3364 0.1723 0.7362; 0.3408 0.4993 0.9715; 0.5168 0.7504 0.0049; 0.5113 0.9151 0.2272; 0.4910 0.7353 0.4432; 0.4951 0.9092 0.7147; 0.8241 0.2458 0.9567; 0.6688 0.1783 0.2444; 0.6561 0.0035 0.4700; 0.8323 0.2579 0.4887; 0.6511 0.1718 0.7040; 0.8233 0.4163 0.7191; 0.6683 0.5002 0.9687; 0.8256 0.7561 0.9523; 0.8275 0.9120 0.2425; 0.6533 0.5009 0.4807; 0.8327 0.7462 0.4936; 0.6475 0.6630 0.7199; 0.8287 0.9240 0.7032", "B": "0.3338 0.9919 0.4705; 0.4939 0.4265 0.7294; 0.2846 0.6446 0.1734; 0.3345 0.5048 0.4649; 0.3502 0.6662 0.7638; 0.6677 0.9989 0.9749; 0.8318 0.4291 0.2270; 0.6878 0.6647 0.2270", "N": "0.0016 0.9954 0.2223; 0.1686 0.2509 0.2262; 0.9974 0.1696 0.4594; 0.1931 0.4258 0.4703; 0.0057 0.9963 0.7135; 0.1673 0.2526 0.7108; 0.9960 0.1678 0.9776; 0.1649 0.4184 0.9653; 0.9760 0.4883 0.2216; 0.1776 0.7331 0.2081; 0.0079 0.6712 0.4698; 0.1952 0.9184 0.4664; 0.0072 0.5002 0.7157; 0.1930 0.7360 0.7276; 0.9956 0.6677 0.9682; 0.1607 0.9143 0.9672; 0.3408 0.9897 0.1835; 0.4946 0.2527 0.2261; 0.3333 0.1353 0.4668; 0.4704 0.4315 0.4345; 0.3399 0.0037 0.7471; 0.4893 0.2829 0.7156; 0.3337 0.1715 0.9728; 0.5082 0.4154 0.0039; 0.3159 0.5192 0.1839; 0.5463 0.7373 0.2220; 0.3340 0.6359 0.4570; 0.4700 0.9167 0.4583; 0.3590 0.5087 0.7457; 0.4717 0.7420 0.7184; 0.3424 0.6743 0.9684; 0.5338 0.9234 0.9753; 0.6708 0.0098 0.2512; 0.8248 0.2859 0.2189; 0.6588 0.1811 0.4724; 0.8302 0.4249 0.4993; 0.6556 0.0010 0.6827; 0.8297 0.2420 0.7179; 0.6626 0.1417 0.9676; 0.8284 0.4138 0.9356; 0.6943 0.5163 0.2265; 0.8195 0.7397 0.2177; 0.6625 0.6685 0.4991; 0.8382 0.9148 0.4692; 0.6337 0.4860 0.7144; 0.8358 0.7529 0.7198; 0.6667 0.6633 0.9371; 0.8086 0.9304 0.9682"}}, "run_times": ["one route's r²SCAN+rVV10 relaxations and elastic bands in our DFT code, with starts and steps from PET-MAD (96 atoms): 839 s on 4 vCPUs (AMD EPYC).", "a search for paths with PET-MAD, and its r²SCAN+rVV10 saddles in our DFT code (96 atoms): 2,506 s on 8 vCPUs (AMD EPYC).", "a search for paths with PET-MAD, and its r²SCAN+rVV10 saddles in our DFT code (96 atoms): 4,375 s on 16 vCPUs (AMD EPYC).", "r²SCAN+rVV10 single points in our DFT code, with a search for lower electronic states and Bader charges (96 atoms): 158 s on 16 vCPUs (AMD EPYC).", "the phases, bands and saddle relaxed again in r²SCAN, in our DFT code, with steps from PET-MAD (96 atoms): 477 s on 8 vCPUs (AMD EPYC).", "r²SCAN single points in our DFT code, with a search for lower electronic states (96 atoms): 51 s on 16 vCPUs (AMD EPYC).", "the phases, bands and saddle relaxed again in PBEsol, in our DFT code, with steps from PET-MAD (96 atoms): 392 s on 8 vCPUs (AMD EPYC).", "PBEsol single points in our DFT code, with a search for lower electronic states (96 atoms): 35 s on 16 vCPUs (AMD EPYC).", "the phases, bands and saddle relaxed again in LDA, in our DFT code, with steps from PET-MAD (96 atoms): 443 s on 8 vCPUs (AMD EPYC).", "LDA single points in our DFT code, with a search for lower electronic states (96 atoms): 39 s on 16 vCPUs (AMD EPYC).", "HSE06 single points in our DFT code, with a search for lower electronic states (96 atoms): 27 s on one H200.", "r²SCAN+rVV10 single points in our DFT code, with a search for lower electronic states and Berry phases (96 atoms): 83 s on 8 vCPUs (AMD EPYC).", "r²SCAN single points in our DFT code, with a search for lower electronic states and Berry phases (96 atoms): 70 s on 16 vCPUs (AMD EPYC).", "PBEsol single points in our DFT code, with a search for lower electronic states and Berry phases (96 atoms): 60 s on 16 vCPUs (AMD EPYC).", "LDA single points in our DFT code, with a search for lower electronic states and Berry phases (96 atoms): 44 s on 16 vCPUs (AMD EPYC)."]}